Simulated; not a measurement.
{"series": "Ions by the loss of NCMe from MoClₙ(NCMe)2, in the gas", "what_changes": "the number of Cl ligands, n", "about": "These values are gathered from the members' own records, and the series may have further members that aren't given here. A pair of members is compared in the methods that have both. The methods disagree on it if two put it in opposite orders, each by more than any stated margin, and it's otherwise too close to tell if one is within that margin. Signs are counted likewise. A percentage is null where the mean size is within the margin. Agreement between methods doesn't show that they're right.", "quantities": [{"quantity": "the threshold at 0 K of dissociative ionisation, in eV", "methods_and_checks": ["A threshold is the least energy that an electron has to bring for the parts at rest, with no barrier or resonance calculated, and a negative one means that the step gives out energy. Single points in PySCF, in a triple-zeta basis with diffuse functions (quadruple zeta for CCSD(T)), on ωB97X-D3(BJ) structures, with a shared spin–orbit shift and, unless the value is vertical, zero-point energy. A member may never have been made. Each ion has the lowest form that any start reached. Other isomers weren't searched for, and may lie lower. The check that follows covers only the members that are marked as within it. On 16 measured thresholds of dissociative ionisation (of halomethanes, three hydrides and three carbonyls), ωB97M-V is off by a mean of 0.25 eV (2.1%), which passes the limit of 3% that was set beforehand, as do its trends."], "members": [{"member": "e⁻ + Mo(NCMe)2 → Mo(NCMe)⁺ (rearranged) + MeCN + 2 e⁻", "note": "Mo(NCMe)2 has 2 further Mo–C contacts at a bonding distance (2.01 Å). Mo(NCMe)⁺ has 1 stretched or broken Mo–C bond (3.28 Å). So this value isn't comparable with an intact ion's. CCSD(T) is unsure, since its triples move it by 0.85 eV for this value.", "ωB97M-V": 7.11, "PBE0-D3(BJ)": 7.49, "r²SCAN-D4": 7.71, "B2GP-PLYP-D3(BJ)": 7.46, "CCSD(T)": 7.43}, {"member": "e⁻ + MoCl(NCMe)2 → MoCl(NCMe)⁺ + MeCN + 2 e⁻", "note": "MoCl(NCMe)2 has 2 further Mo–C contacts at a bonding distance (1.99 Å). ωB97M-V is 0.41 eV from CCSD(T) for this value, so the main value is unsure. CCSD(T) is unsure, since its triples move it by 0.84 eV for this value.", "ωB97M-V": 8.41, "PBE0-D3(BJ)": 8.79, "r²SCAN-D4": 9.01, "B2GP-PLYP-D3(BJ)": 8.92, "CCSD(T)": 8.82}, {"member": "e⁻ + MoCl2(NCMe)2 → MoCl2(NCMe)⁺ (rearranged) + MeCN + 2 e⁻", "note": "MoCl2(NCMe)2 has 1 further Mo–C contact at a bonding distance (1.94 Å). MoCl2(NCMe)⁺ has 1 stretched or broken Mo–C bond (3.23 Å). So this value isn't comparable with an intact ion's. The methods disagree on the spin of MoCl2(NCMe)2: the quintet is lower in ωB97M-V, by up to 0.07 eV. The relaxed MoCl2(NCMe)2 is taken as the singlet in every method.", "ωB97M-V": 8.08, "PBE0-D3(BJ)": 8.19, "r²SCAN-D4": 8.26, "B2GP-PLYP-D3(BJ)": 8.35}, {"member": "e⁻ + MoCl3(NCMe)2 → MoCl3(NCMe)⁺ + MeCN + 2 e⁻", "ωB97M-V": 8.11, "PBE0-D3(BJ)": 7.97, "r²SCAN-D4": 7.82, "B2GP-PLYP-D3(BJ)": 7.99}, {"member": "e⁻ + MoCl4(NCMe)2 → MoCl4(NCMe)⁺ + MeCN + 2 e⁻", "ωB97M-V": 8.74, "PBE0-D3(BJ)": 8.59, "r²SCAN-D4": 8.42, "B2GP-PLYP-D3(BJ)": 8.43}], "agreement": {"margin": 0.05, "all methods": {"on_each_member's_sign": {"agree": 5, "disagree": 0}, "on_each_pair's_order": {"agree": 8, "disagree": 1, "too_close_to_tell": 1}}, "PBE0-D3(BJ) against ωB97M-V": {"on_each_member's_sign": {"agree": 5, "disagree": 0}, "on_each_pair's_order": {"agree": 8, "disagree": 1, "too_close_to_tell": 1}, "mean_difference": 0.116, "mean_absolute_difference_as_percent_of_the_mean_size": 2.9, "mean_absolute_difference_in_changes_between_members_as_percent_of_their_mean_size": 44.0}, "r²SCAN-D4 against ωB97M-V": {"on_each_member's_sign": {"agree": 5, "disagree": 0}, "on_each_pair's_order": {"agree": 8, "disagree": 1, "too_close_to_tell": 1}, "mean_difference": 0.154, "mean_absolute_difference_as_percent_of_the_mean_size": 4.9, "mean_absolute_difference_in_changes_between_members_as_percent_of_their_mean_size": 76.0}, "B2GP-PLYP-D3(BJ) against ωB97M-V": {"on_each_member's_sign": {"agree": 5, "disagree": 0}, "on_each_pair's_order": {"agree": 8, "disagree": 1, "too_close_to_tell": 1}, "mean_difference": 0.14, "mean_absolute_difference_as_percent_of_the_mean_size": 3.9, "mean_absolute_difference_in_changes_between_members_as_percent_of_their_mean_size": 58.8}, "CCSD(T) against ωB97M-V": {"on_each_member's_sign": {"agree": 2, "disagree": 0}, "on_each_pair's_order": {"agree": 1, "disagree": 0}, "mean_difference": 0.365, "mean_absolute_difference_as_percent_of_the_mean_size": 4.7, "mean_absolute_difference_in_changes_between_members_as_percent_of_their_mean_size": 6.9}}}, {"quantity": "the threshold at 0 K of dissociative attachment, with the electron on what remains, in eV", "methods_and_checks": ["A threshold is the least energy that an electron has to bring for the parts at rest, with no barrier or resonance calculated, and a negative one means that the step gives out energy. Single points in PySCF, in a triple-zeta basis with diffuse functions (quadruple zeta for CCSD(T)), on ωB97X-D3(BJ) structures, with a shared spin–orbit shift and, unless the value is vertical, zero-point energy. A member may never have been made. Each ion has the lowest form that any start reached. Other isomers weren't searched for, and may lie lower. Thresholds of attachment aren't checked against measurements."], "members": [{"member": "e⁻ + Mo(NCMe)2 → Mo(NCMe)⁻ (rearranged) + MeCN", "note": "Mo(NCMe)2 has 2 further Mo–C contacts at a bonding distance (2.01 Å). Mo(NCMe)⁻ has 1 stretched or broken Mo–N bond (3.40 Å), 1 stretched or broken C–C bond (4.50 Å) and 1 new Mo–C contact at a bonding distance (2.27 Å). So this value isn't comparable with an intact ion's. That form came from a start with a ligand already split, which anions with most other ligands didn't have. CCSD(T) is unsure, since its triples move it by 0.62 eV for this value.", "ωB97M-V": -0.67, "PBE0-D3(BJ)": -0.24, "r²SCAN-D4": -0.15, "B2GP-PLYP-D3(BJ)": -0.35, "CCSD(T)": -0.58}, {"member": "e⁻ + MoCl(NCMe)2 → MoCl(NCMe)⁻ (rearranged) + MeCN", "note": "MoCl(NCMe)2 has 2 further Mo–C contacts at a bonding distance (1.99 Å). MoCl(NCMe)⁻ has 1 stretched or broken Mo–N bond (3.32 Å), 1 stretched or broken C–C bond (3.10 Å) and 2 new Mo–C contacts at a bonding distance (2.14, 2.16 Å). So this value isn't comparable with an intact ion's. That form came from a start with a ligand already split, which anions with most other ligands didn't have. CCSD(T) is unsure, since its triples move it by 0.67 eV for this value.", "ωB97M-V": -0.8, "PBE0-D3(BJ)": -0.3, "r²SCAN-D4": -0.2, "B2GP-PLYP-D3(BJ)": -0.3, "CCSD(T)": -0.58}, {"member": "e⁻ + MoCl2(NCMe)2 → MoCl2(NCMe)⁻ (rearranged) + MeCN", "note": "MoCl2(NCMe)2 has 1 further Mo–C contact at a bonding distance (1.94 Å). MoCl2(NCMe)⁻ has 1 stretched or broken Mo–N bond (3.24 Å), 1 stretched or broken C–C bond (3.23 Å) and 1 new Mo–C contact at a bonding distance (2.10 Å). So this value isn't comparable with an intact ion's. That form came from a start with a ligand already split, which anions with most other ligands didn't have. The methods disagree on the spin of MoCl2(NCMe)2: the quintet is lower in ωB97M-V, by up to 0.07 eV. The relaxed MoCl2(NCMe)2 is taken as the singlet in every method.", "ωB97M-V": -1.76, "PBE0-D3(BJ)": -1.46, "r²SCAN-D4": -1.49, "B2GP-PLYP-D3(BJ)": -1.44}, {"member": "e⁻ + MoCl3(NCMe)2 → MoCl3(NCMe)⁻ (rearranged) + MeCN", "note": "MoCl3(NCMe)⁻ has 1 stretched or broken Mo–N bond (3.30 Å), 1 stretched or broken C–C bond (2.86 Å) and 1 new Mo–C contact at a bonding distance (2.08 Å). So this value isn't comparable with an intact ion's. That form came from a start with a ligand already split, which anions with most other ligands didn't have.", "ωB97M-V": -1.65, "PBE0-D3(BJ)": -1.51, "r²SCAN-D4": -1.65, "B2GP-PLYP-D3(BJ)": -1.66}, {"member": "e⁻ + MoCl4(NCMe)2 → MoCl4(NCMe)⁻ + MeCN", "ωB97M-V": -2.07, "PBE0-D3(BJ)": -1.81, "r²SCAN-D4": -1.68, "B2GP-PLYP-D3(BJ)": -1.76}], "agreement": {"margin": 0.05, "all methods": {"on_each_member's_sign": {"agree": 5, "disagree": 0}, "on_each_pair's_order": {"agree": 7, "disagree": 1, "too_close_to_tell": 2}}, "PBE0-D3(BJ) against ωB97M-V": {"on_each_member's_sign": {"agree": 5, "disagree": 0}, "on_each_pair's_order": {"agree": 9, "disagree": 0, "too_close_to_tell": 1}, "mean_difference": 0.326, "mean_absolute_difference_as_percent_of_the_mean_size": 23.5, "mean_absolute_difference_in_changes_between_members_as_percent_of_their_mean_size": 23.7}, "r²SCAN-D4 against ωB97M-V": {"on_each_member's_sign": {"agree": 5, "disagree": 0}, "on_each_pair's_order": {"agree": 7, "disagree": 1, "too_close_to_tell": 2}, "mean_difference": 0.356, "mean_absolute_difference_as_percent_of_the_mean_size": 25.6, "mean_absolute_difference_in_changes_between_members_as_percent_of_their_mean_size": 38.6}, "B2GP-PLYP-D3(BJ) against ωB97M-V": {"on_each_member's_sign": {"agree": 5, "disagree": 0}, "on_each_pair's_order": {"agree": 8, "disagree": 1, "too_close_to_tell": 1}, "mean_difference": 0.288, "mean_absolute_difference_as_percent_of_the_mean_size": 21.0, "mean_absolute_difference_in_changes_between_members_as_percent_of_their_mean_size": 27.4}, "CCSD(T) against ωB97M-V": {"on_each_member's_sign": {"agree": 2, "disagree": 0}, "on_each_pair's_order": {"agree": 0, "disagree": 0, "too_close_to_tell": 1}, "mean_difference": 0.155, "mean_absolute_difference_as_percent_of_the_mean_size": 21.1, "mean_absolute_difference_in_changes_between_members_as_percent_of_their_mean_size": 100.0}}}]}